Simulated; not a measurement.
{"formula": "Mg2Al3Ge", "space_group": "R-3m", "property": "electric field gradients and quadrupole couplings", "method": {"name": "r²SCAN", "program": "dft", "known_error": "In our tests on 74 crystals, 83 quadrupole couplings of various elements lay typically 10% from the measured ones, and within 25% four times in five, though small ones can be far off."}, "notes": ["The gradients are for atoms at rest. Vzz is the tensor's principal value of largest size. A coupling is the size of eQVzz/h, for the isotope's tabulated quadrupole moment Q (Stone, IAEA, INDC(NDS)-0833, 2021)."], "caution": "Some of these results are doubtful; see the notes after them.", "values": {"sites": {"Mg": {"Vzz_1e21_V_per_m2": -0.27, "asymmetry": 0.0, "isotope": "25Mg", "quadrupole_coupling_size_MHz": 1.3, "highest_NQR_line_MHz": 0.391}, "Al": {"Vzz_1e21_V_per_m2": 1.13, "asymmetry": 0.47, "Vzz_axis": "at 24° to its shortest bond (to Ge)", "isotope": "27Al", "quadrupole_coupling_size_MHz": 4.01, "highest_NQR_line_MHz": 1.16}, "Ge": {"Vzz_1e21_V_per_m2": -2.1, "asymmetry": 0.0, "isotope": "73Ge", "quadrupole_coupling_size_MHz": 9.94, "highest_NQR_line_MHz": 1.66}}}, "structure": {"cell": {"a": 5.397, "c": 13.035}, "sites": [["Mg", "6c", 0, 0, 0.3772], ["Al", "9d", 0.5, 0, 0.5], ["Ge", "3a", 0, 0, 0]], "relaxed_in": "r²SCAN", "starting_structure": "a calculated one from the Alexandria database"}, "ground_state": {"method": "r²SCAN", "program": "dft", "energy_above_hull_meV_per_atom": 192, "magnetic_order": "none"}, "notes_on_the_results": {"notes": ["By Löwdin's projections, Al's p orbital along the axis of Vzz holds 0.78 electrons, and the two across it 0.87 each on average. These counts move charge from anions to cations, so they compare only between sites with like neighbours, and to about 0.03 electron. In our tests an imbalance of under 0.2 electron followed the gradient poorly.", "At Mg and Ge, a coarser mesh of k-points may change the gradient by up to a quarter, or by 0.04 × 10²¹ V/m² where it is small."]}, "run_times": {"this_property": ["r²SCAN single point with electric field gradients (6 atoms, 15×15×15 k-mesh): 11 s on 16 vCPUs (Intel Xeon).", "r²SCAN single point with electric field gradients (6 atoms, 12×12×12 k-mesh): 8 s on 4 vCPUs (AMD EPYC).", "r²SCAN single point (6 atoms, 1,024 k-points): 22 s on 4 vCPUs (Intel Xeon).", "Together these used 4.9 vCPU-minutes."]}}